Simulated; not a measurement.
{"material": "NbO on Si(111)", "family": "metallic compounds on silicon and germanium", "design": {"semiconductor": "Si", "face": "(111)", "contact": "NbO"}, "name": "NbO on Si(111)", "semiconductor": "Si", "semiconductor_face": "(111)", "contact": "NbO", "contact_structure": "relaxed from COD 1010410", "contact_space_group": "Pm-3m", "spin": "none, so any magnetic order is left out", "terminating_element": null, "segregated_element": null, "method": "Periodic cells of alternating semiconductor and contact, each with two interfaces and its own orientation of the contact, which takes the strain. The learned potential PET-MAD chose each cell's endings and arrangement. Our DFT code then relaxed all but the semiconductor's middle in r²SCAN (PAW, 480 eV). A barrier joins r²SCAN's Fermi level to the bulk's HSE06 band edges through the electrostatic potential in that middle, with spin–orbit coupling in the valence edge. It and the interface energy are means of the cell's two interfaces. The interface energy is against the bulk semiconductor and the strained contact, whose strain energy is the learned potential's, at the chemical potentials given, which are in the middle of any range that is left free, and against the pure element for any added atoms. That with no reservoir has each cell at the potentials that favour it least, of those that the two crystals allow. A relaxation has settled once its forces are under 0.12 eV/Å and the next step promises under 0.03 eV, or once they are under 0.35 eV/Å and two steps have gained under 0.03 eV.", "check_against_measurements": {"summary": "This method failed its comparison with measurements on such contacts. Against published barriers of 12 compound contacts on Si and Ge, half of them sputtered nitrides and most with one reading, it was 0.30 eV off (root mean square). The difference between two contacts was 0.36 eV off, which is worse than the 0.26 eV of predicting none, and had the right sign in only 7 of 18 pairs that differ by 0.2 eV or more. Three of the nitrides, including the worst miss, had an amorphous layer at the interface, which the calculation lacks, but it fails without them too. SiGe and interface energies are unchecked. So these values are this method's, and aren't known to be a real contact's.", "properties": {}}, "notes": ["every interface is clean and at 0 K; the search lets the outer 3 to 4 Å of each crystal mix, which for a reactive metal can take up most or all of the contact, as that may be only 11 Å thick", "the search is short and can miss the lowest arrangement, and the barriers have no image lowering or band bending", "the k-mesh is shifted to leave out the zone's centre, so states at a band's very edge aren't sampled; a negative barrier means that the Fermi level lies in the band, and its size is rough", "VASP supplied the band edges' small steps from the k-mesh to the true extrema, and the spin–orbit shift"], "caution": "Some of these results are doubtful; see the notes after them.", "electron_barrier_eV": 0.27, "hole_barrier_eV": 0.85, "hse06_band_gap_eV": 1.12, "interface_energy_J_per_m2": -0.74, "interface_energy_with_no_reservoir_J_per_m2": 1.83, "values_are": "means over the cells", "cells_without_a_result": 0, "barrier_standard_error_eV": 0.1, "barrier_standard_error_is": "from the 0.14 eV by which such a contact's cells usually scatter", "chemical_potentials_against_the_elements_eV": {"Si": 0.0, "Nb": -2.22, "O": -2.22}, "cells": [{"contact_face": "(111)", "contact_strains_percent": [-1.5, -1.5], "area_angstrom2": 89.7, "formula": "Nb43O56Si111", "electron_barrier_eV": 0.37, "hole_barrier_eV": 0.75, "interface_energy_J_per_m2": -0.78, "rough_electron_barriers_at_the_semiconductors_upper_and_lower_faces_from_the_field_in_its_middle_eV": [0.51, 0.22], "k_mesh": [4, 4, 1], "largest_force_eV_per_angstrom": 0.108, "relaxation_settled": true, "thickest_mixed_layer_angstrom": 0.0, "contact_atoms": 99, "contact_atoms_over_3.6_angstrom_from_the_semiconductors": 53, "structure_from_the_learned_potential": {"lattice_angstrom": [[-1.923, 9.993, 0.0], [-7.693, -6.662, 0.0], [3.202, 1.927, 38.356]], "species": ["O", "O", "O", "O", "O", "O", "O", "O", "O", "Nb", "Nb", "Nb", "Nb", "Nb", "Nb", "Nb", "Nb", "O", "O", "O", "O", "O", "O", "O", "O", "O", "O", "Si", "Si", "Si", "Si", "Si", "Si", "Si", "Si", "Si", "Si", "Si", "Si", "Si", "Si", "Si", "Si", "Si", "Si", "Si", "Si", "Si", "Si", "Si", "Si", "Si", "Si", "Si", "Si", "Si", "Si", "Si", "Si", "Si", "Si", "Si", "Si", "Si", "Si", "Si", "Si", "Si", "Si", "Si", "Si", "Si", "Si", "Si", "Si", "Si", "Si", "Si", "Si", "Si", "Si", "Si", "Si", "Si", "Si", "Si", "Si", "Si", "Si", "Si", "Si", "Si", "Si", "Si", "Si", "Si", "Si", "Si", "Si", "Si", "Si", "Si", "Si", "Si", "Si", "Si", "Si", "Si", "Si", "Si", "Si", "Si", "Si", "Si", "Si", "Si", "Si", "Si", "Si", "Si", "Si", "Si", "Si", "Si", "Si", "Si", "Si", "Si", "Si", "Si", "Si", "Si", "Si", "Si", "Si", "Si", "Si", "Si", "O", "O", "O", "O", "O", "O", "O", "O", "O", "O", "Nb", "Nb", "Nb", "Nb", "Nb", "Nb", "Nb", "Nb", "O", "O", "O", "O", "O", "O", "O", "O", "O", "Nb", "Nb", "Nb", "Nb", "Nb", "Nb", "Nb", "Nb", "Nb", "O", "O", "O", "O", "O", "O", "O", "O", "O", "Nb", "Nb", "Nb", "Nb", "Nb", "Nb", "Nb", "Nb", "Nb", "O", "O", "O", "O", "O", "O", "O", "O", "O", "Nb", "Nb", "Nb", "Nb", "Nb", "Nb", "Nb", "Nb", "Nb"], "cartesian_positions_angstrom": [[-6.582, 4.883, -17.198], [-3.681, -2.288, -17.165], [-2.834, 8.282, -17.148], [-7.62, 2.068, -17.146], [-2.799, 0.601, -17.096], [-8.521, -0.612, -17.079], [-6.501, -2.898, -17.04], [-4.73, 2.767, -16.994], [-1.802, 3.291, -16.979], [-9.212, 2.795, -16.001], [-6.194, -4.702, -15.972], [-2.514, 6.606, -15.992], [-5.143, -1.706, -15.934], [-7.058, 0.351, -15.914], [-1.373, 1.576, -15.865], [-3.556, 4.072, -15.829], [-4.421, 1.061, -15.814], [-5.019, 4.833, -14.816], [-1.229, -0.251, -14.75], [-2.141, 5.165, -14.695], [-7.704, -4.18, -14.659], [-3.808, -0.605, -14.654], [-7.828, 3.651, -14.658], [-6.726, -1.123, -14.591], [-6.078, 1.62, -14.577], [-8.597, 1.225, -14.529], [-4.235, 7.271, -14.437], [-5.627, 6.186, -14.12], [-2.384, -1.1, -13.942], [-7.433, 2.255, -13.849], [-3.154, 2.364, -13.689], [-6.011, -2.028, -13.378], [-2.018, 4.355, -13.255], [-7.742, -3.501, -13.162], [-5.774, 5.638, -11.638], [-1.999, -1.09, -11.56], [-7.618, 2.234, -11.496], [-3.78, 2.215, -11.428], [-5.75, -1.133, -11.269], [-1.993, 5.499, -11.256], [-7.681, -4.45, -11.108], [-5.714, 3.406, -10.748], [-1.931, 9.921, -10.719], [-7.71, 0.004, -10.664], [-3.912, 6.701, -10.666], [-3.832, 0.023, -10.599], [-5.694, -3.362, -10.483], [-1.949, 3.296, -10.374], [-5.756, 3.36, -8.337], [-1.923, 9.957, -8.314], [-7.687, 0.016, -8.282], [-3.86, 6.686, -8.284], [-3.84, 0.011, -8.241], [-5.725, -3.35, -8.165], [-1.933, 3.332, -8.087], [-5.766, 1.14, -7.49], [-1.924, 7.762, -7.474], [-7.69, 4.406, -7.476], [-3.873, 4.47, -7.454], [-7.665, -2.205, -7.455], [-1.903, 1.083, -7.447], [-3.826, -2.203, -7.44], [-7.693, -2.221, -5.104], [-1.923, 7.773, -5.104], [-5.77, 1.11, -5.104], [-7.693, 4.442, -5.104], [-1.923, 1.11, -5.104], [-3.846, 4.442, -5.104], [-3.846, -2.221, -5.104], [-5.77, -1.11, -4.318], [-7.693, 2.221, -4.318], [-3.846, 2.221, -4.318], [-5.77, 5.552, -4.318], [-7.693, -4.442, -4.318], [-1.923, 5.552, -4.318], [-1.923, -1.11, -4.318], [-5.77, -1.11, -1.963], [-7.693, 2.221, -1.963], [-3.846, 2.221, -1.963], [-5.77, 5.552, -1.963], [-7.693, -4.442, -1.963], [-1.923, 5.552, -1.963], [-1.923, -1.11, -1.963], [-3.846, 0.0, -1.178], [-5.77, 3.331, -1.178], [-1.923, 3.331, -1.178], [-3.846, 6.662, -1.178], [-5.77, -3.331, -1.178], [-7.693, 0.0, -1.178], [-1.923, 9.993, -1.178], [-3.846, 0.0, 1.178], [-5.77, 3.331, 1.178], [-1.923, 3.331, 1.178], [-3.846, 6.662, 1.178], [-5.77, -3.331, 1.178], [-7.693, 0.0, 1.178], [-1.923, 9.993, 1.178], [-1.923, 1.11, 1.963], [-3.846, 4.442, 1.963], [-7.693, -2.221, 1.963], [-1.923, 7.773, 1.963], [-3.846, -2.221, 1.963], [-5.77, 1.11, 1.963], [-7.693, 4.442, 1.963], [-1.923, 1.11, 4.318], [-3.846, 4.442, 4.318], [-7.693, -2.221, 4.318], [-1.923, 7.773, 4.318], [-3.846, -2.221, 4.318], [-5.77, 1.11, 4.318], [-7.693, 4.442, 4.318], [-7.693, -4.442, 5.104], [-1.923, 5.552, 5.104], [-5.77, -1.11, 5.104], [-7.693, 2.221, 5.104], [-1.923, -1.11, 5.104], [-3.846, 2.221, 5.104], [-5.77, 5.552, 5.104], [-5.799, -1.082, 7.351], [-1.837, 5.606, 7.43], [-2.003, -1.079, 7.464], [-7.739, -4.436, 7.476], [-5.702, 5.476, 7.499], [-7.703, 2.18, 7.528], [-3.808, 2.243, 7.574], [-5.723, -3.353, 7.988], [-3.789, 6.692, 8.178], [-7.626, -0.033, 8.331], [-0.069, -0.022, 8.283], [-3.954, -0.014, 8.306], [-1.858, 3.481, 8.392], [-5.775, 3.261, 8.394], [-6.092, -2.456, 10.03], [-5.002, -0.426, 10.426], [-8.381, -2.451, 10.43], [-3.582, 6.874, 10.488], [-0.547, -0.285, 10.607], [-5.709, 2.941, 10.771], [-2.41, 8.009, 11.058], [-2.018, 0.285, 11.16], [-3.111, 5.501, 11.28], [-4.281, 2.364, 11.335], [-5.801, -3.401, 11.386], [-4.921, 7.207, 11.38], [-8.119, -1.08, 11.425], [-6.937, 1.996, 11.411], [-1.012, 2.985, 11.491], [-5.976, 4.386, 11.541], [-3.697, 0.813, 12.391], [-6.729, 0.173, 12.499], [-0.927, 1.42, 12.566], [-4.591, -2.157, 12.563], [-8.593, 2.325, 12.646], [-7.497, 5.169, 12.734], [-4.801, 5.608, 12.77], [-1.732, 6.292, 12.768], [-3.398, -0.91, 13.726], [-5.326, 1.25, 13.727], [-6.248, -1.472, 13.752], [-0.544, -0.35, 13.831], [-7.264, -4.262, 13.848], [-7.364, 3.454, 13.898], [-3.44, 6.808, 13.878], [-1.507, 4.678, 13.926], [-4.377, 4.043, 13.941], [-5.977, -3.139, 15.04], [-2.156, 7.97, 15.066], [-4.118, 2.422, 15.057], [-1.139, 3.062, 15.099], [-3.111, -2.582, 15.032], [-6.901, 1.797, 15.036], [-7.857, -0.918, 15.049], [-2.153, 0.223, 14.972], [-6.005, 4.599, 15.101], [-1.779, 6.324, 16.318], [-3.732, 0.721, 16.287], [-5.686, -4.804, 16.332], [-4.748, 5.748, 16.333], [-6.58, 0.18, 16.321], [-0.874, 1.306, 16.292], [-2.792, 3.541, 16.291], [-4.695, -2.013, 16.288], [-8.541, 2.392, 16.277], [-1.412, 4.631, 17.495], [-3.328, -0.94, 17.481], [-7.209, 3.454, 17.502], [-4.447, 3.995, 17.484], [-6.35, -1.535, 17.498], [-0.606, -0.405, 17.461], [-3.442, 6.93, 17.488], [-5.326, 1.388, 17.476], [-7.298, -4.147, 17.464], [-3.127, -2.593, 18.774], [-6.933, 1.816, 18.778], [-1.177, 2.994, 18.781], [-5.982, -3.113, 18.806], [-2.157, 7.969, 18.768], [-4.038, 2.398, 18.814], [-6.019, 4.628, 18.755], [-7.871, -0.919, 18.795], [-2.116, 0.225, 18.774], [-4.77, 5.749, 20.057], [-6.73, 0.223, 20.162], [-0.897, 1.367, 20.109], [-5.628, -4.718, 20.081], [-1.822, 6.312, 20.025], [-3.627, 0.766, 20.118], [-4.66, -2.097, 20.157], [-8.573, 2.346, 20.059], [-2.736, 3.455, 20.128]]}, "structure_relaxed_in_r2scan": {"lattice_angstrom": [[-1.923, 9.993, 0.0], [-7.693, -6.662, 0.0], [3.261, 2.02, 38.28]], "species": ["O", "O", "O", "O", "O", "O", "O", "O", "O", "Nb", "Nb", "Nb", "Nb", "Nb", "Nb", "Nb", "Nb", "O", "O", "O", "O", "O", "O", "O", "O", "O", "O", "Si", "Si", "Si", "Si", "Si", "Si", "Si", "Si", "Si", "Si", "Si", "Si", "Si", "Si", "Si", "Si", "Si", "Si", "Si", "Si", "Si", "Si", "Si", "Si", "Si", "Si", "Si", "Si", "Si", "Si", "Si", "Si", "Si", "Si", "Si", "Si", "Si", "Si", "Si", "Si", "Si", "Si", "Si", "Si", "Si", "Si", "Si", "Si", "Si", "Si", "Si", "Si", "Si", "Si", "Si", "Si", "Si", "Si", "Si", "Si", "Si", "Si", "Si", "Si", "Si", "Si", "Si", "Si", "Si", "Si", "Si", "Si", "Si", "Si", "Si", "Si", "Si", "Si", "Si", "Si", "Si", "Si", "Si", "Si", "Si", "Si", "Si", "Si", "Si", "Si", "Si", "Si", "Si", "Si", "Si", "Si", "Si", "Si", "Si", "Si", "Si", "Si", "Si", "Si", "Si", "Si", "Si", "Si", "Si", "Si", "Si", "O", "O", "O", "O", "O", "O", "O", "O", "O", "O", "Nb", "Nb", "Nb", "Nb", "Nb", "Nb", "Nb", "Nb", "O", "O", "O", "O", "O", "O", "O", "O", "O", "Nb", "Nb", "Nb", "Nb", "Nb", "Nb", "Nb", "Nb", "Nb", "O", "O", "O", "O", "O", "O", "O", "O", "O", "Nb", "Nb", "Nb", "Nb", "Nb", "Nb", "Nb", "Nb", "Nb", "O", "O", "O", "O", "O", "O", "O", "O", "O", "Nb", "Nb", "Nb", "Nb", "Nb", "Nb", "Nb", "Nb", "Nb"], "cartesian_positions_angstrom": [[-6.586, 4.808, -17.172], [-3.696, -2.314, -17.148], [-2.842, 8.255, -17.115], [-7.592, 2.052, -17.112], [-2.802, 0.505, -17.048], [-8.498, -0.725, -17.102], [-6.508, -2.95, -17.014], [-4.728, 2.682, -17.021], [-1.791, 3.234, -17.009], [-9.205, 2.713, -15.935], [-6.169, -4.721, -15.954], [-2.399, 6.62, -15.96], [-5.141, -1.834, -15.781], [-7.16, 0.324, -15.895], [-1.467, 1.568, -15.787], [-3.52, 3.957, -15.84], [-4.392, 1.07, -15.724], [-4.94, 4.806, -14.835], [-1.204, -0.278, -14.717], [-2.128, 5.111, -14.718], [-7.706, -4.227, -14.655], [-3.774, -0.63, -14.634], [-7.836, 3.613, -14.618], [-6.777, -1.103, -14.585], [-6.123, 1.589, -14.582], [-8.605, 1.207, -14.414], [-4.168, 7.247, -14.427], [-5.636, 6.18, -14.275], [-2.358, -1.145, -13.92], [-7.435, 2.232, -13.786], [-3.147, 2.296, -13.738], [-6.032, -2.01, -13.361], [-2.036, 4.332, -13.259], [-7.752, -3.501, -13.162], [-5.795, 5.647, -11.715], [-2.002, -1.095, -11.537], [-7.598, 2.233, -11.447], [-3.762, 2.198, -11.442], [-5.77, -1.135, -11.249], [-2.003, 5.499, -11.271], [-7.688, -4.462, -11.113], [-5.69, 3.424, -10.762], [-1.927, 9.913, -10.712], [-7.722, -0.004, -10.641], [-3.938, 6.684, -10.684], [-3.844, 0.014, -10.589], [-5.697, -3.375, -10.5], [-1.95, 3.295, -10.382], [-5.744, 3.363, -8.346], [-1.922, 9.959, -8.311], [-7.7, 0.012, -8.27], [-3.865, 6.68, -8.299], [-3.849, 0.003, -8.236], [-5.724, -3.352, -8.178], [-1.938, 3.329, -8.094], [-5.773, 1.141, -7.494], [-1.935, 7.762, -7.472], [-7.683, 4.406, -7.48], [-3.872, 4.473, -7.451], [-7.666, -2.212, -7.456], [-1.908, 1.078, -7.448], [-3.826, -2.21, -7.437], [-7.693, -2.221, -5.104], [-1.923, 7.773, -5.104], [-5.77, 1.11, -5.104], [-7.693, 4.442, -5.104], [-1.923, 1.11, -5.104], [-3.846, 4.442, -5.104], [-3.846, -2.221, -5.104], [-5.77, -1.11, -4.318], [-7.693, 2.221, -4.318], [-3.846, 2.221, -4.318], [-5.77, 5.552, -4.318], [-7.693, -4.442, -4.318], [-1.923, 5.552, -4.318], [-1.923, -1.11, -4.318], [-5.77, -1.11, -1.963], [-7.693, 2.221, -1.963], [-3.846, 2.221, -1.963], [-5.77, 5.552, -1.963], [-7.693, -4.442, -1.963], [-1.923, 5.552, -1.963], [-1.923, -1.11, -1.963], [-3.846, 0.0, -1.178], [-5.77, 3.331, -1.178], [-1.923, 3.331, -1.178], [-3.846, 6.662, -1.178], [-5.77, -3.331, -1.178], [-7.693, 0.0, -1.178], [-1.923, 9.993, -1.178], [-3.846, 0.0, 1.178], [-5.77, 3.331, 1.178], [-1.923, 3.331, 1.178], [-3.846, 6.662, 1.178], [-5.77, -3.331, 1.178], [-7.693, 0.0, 1.178], [-1.923, 9.993, 1.178], [-1.923, 1.11, 1.963], [-3.846, 4.442, 1.963], [-7.693, -2.221, 1.963], [-1.923, 7.773, 1.963], [-3.846, -2.221, 1.963], [-5.77, 1.11, 1.963], [-7.693, 4.442, 1.963], [-1.923, 1.11, 4.318], [-3.846, 4.442, 4.318], [-7.693, -2.221, 4.318], [-1.923, 7.773, 4.318], [-3.846, -2.221, 4.318], [-5.77, 1.11, 4.318], [-7.693, 4.442, 4.318], [-7.693, -4.442, 5.104], [-1.923, 5.552, 5.104], [-5.77, -1.11, 5.104], [-7.693, 2.221, 5.104], [-1.923, -1.11, 5.104], [-3.846, 2.221, 5.104], [-5.77, 5.552, 5.104], [-5.812, -1.068, 7.362], [-1.832, 5.618, 7.407], [-1.991, -1.071, 7.463], [-7.721, -4.42, 7.472], [-5.676, 5.476, 7.496], [-7.69, 2.148, 7.526], [-3.794, 2.246, 7.572], [-5.692, -3.357, 7.984], [-3.772, 6.7, 8.171], [-7.662, -0.052, 8.388], [-0.043, -0.011, 8.248], [-3.944, -0.014, 8.304], [-1.844, 3.497, 8.364], [-5.764, 3.261, 8.382], [-6.043, -2.47, 10.025], [-4.944, -0.447, 10.454], [-8.331, -2.391, 10.384], [-3.518, 6.891, 10.478], [-0.461, -0.236, 10.584], [-5.613, 2.991, 10.773], [-2.357, 8.048, 11.033], [-1.926, 0.312, 11.205], [-3.024, 5.534, 11.268], [-4.199, 2.422, 11.344], [-5.725, -3.324, 11.43], [-4.841, 7.23, 11.401], [-8.061, -1.029, 11.426], [-6.839, 2.032, 11.421], [-0.949, 3.071, 11.488], [-5.882, 4.453, 11.517], [-3.637, 0.818, 12.369], [-6.625, 0.207, 12.468], [-0.836, 1.507, 12.564], [-4.508, -2.08, 12.586], [-8.517, 2.382, 12.605], [-7.434, 5.206, 12.736], [-4.704, 5.625, 12.758], [-1.654, 6.287, 12.764], [-3.294, -0.864, 13.745], [-5.25, 1.298, 13.732], [-6.155, -1.432, 13.773], [-0.464, -0.29, 13.794], [-7.175, -4.21, 13.866], [-7.252, 3.497, 13.874], [-3.349, 6.857, 13.849], [-1.41, 4.711, 13.936], [-4.314, 4.066, 13.932], [-5.883, -3.11, 15.038], [-2.052, 8.009, 15.034], [-4.008, 2.43, 15.026], [-1.068, 3.053, 15.083], [-3.02, -2.564, 15.013], [-6.843, 1.845, 15.015], [-7.758, -0.865, 15.026], [-2.077, 0.296, 14.939], [-5.936, 4.646, 15.089], [-1.698, 6.365, 16.292], [-3.652, 0.753, 16.252], [-5.601, -4.757, 16.327], [-4.659, 5.779, 16.306], [-6.524, 0.229, 16.299], [-0.791, 1.343, 16.276], [-2.703, 3.564, 16.285], [-4.604, -1.987, 16.269], [-8.464, 2.437, 16.262], [-1.426, 4.711, 17.534], [-3.333, -0.877, 17.516], [-7.214, 3.533, 17.545], [-4.301, 4.085, 17.507], [-6.202, -1.44, 17.522], [-0.467, -0.322, 17.495], [-3.352, 6.88, 17.506], [-5.24, 1.362, 17.48], [-7.218, -4.18, 17.516], [-3.044, -2.562, 18.729], [-6.856, 1.871, 18.731], [-1.119, 3.03, 18.745], [-5.916, -3.067, 18.775], [-2.096, 8.004, 18.751], [-3.976, 2.421, 18.762], [-5.94, 4.659, 18.736], [-7.805, -0.882, 18.751], [-2.039, 0.244, 18.728], [-4.657, 5.765, 19.972], [-6.602, 0.249, 20.042], [-0.795, 1.375, 20.032], [-5.64, -4.728, 19.974], [-1.763, 6.314, 19.954], [-3.598, 0.726, 20.007], [-4.593, -2.013, 20.065], [-8.512, 2.451, 19.968], [-2.71, 3.553, 20.004]]}}, {"contact_face": "(111)", "contact_strains_percent": [-1.5, -1.5], "area_angstrom2": 89.7, "formula": "Nb45O58Si125", "electron_barrier_eV": 0.18, "hole_barrier_eV": 0.94, "interface_energy_J_per_m2": -0.7, "rough_electron_barriers_at_the_semiconductors_upper_and_lower_faces_from_the_field_in_its_middle_eV": [0.24, 0.12], "k_mesh": [4, 4, 1], "largest_force_eV_per_angstrom": 0.106, "relaxation_settled": true, "thickest_mixed_layer_angstrom": 1.6, "contact_atoms": 103, "contact_atoms_over_3.6_angstrom_from_the_semiconductors": 54, "structure_from_the_learned_potential": {"lattice_angstrom": [[-1.923, 9.993, 0.0], [-7.693, -6.662, 0.0], [-1.019, 1.246, 41.812]], "species": ["O", "O", "O", "O", "O", "O", "O", "O", "O", "Nb", "Nb", "Nb", "Nb", "Nb", "Nb", "Nb", "Nb", "Nb", "O", "O", "O", "O", "O", "O", "O", "O", "O", "O", "Si", "Si", "Si", "Si", "Si", "O", "Si", "Si", "Si", "Si", "Si", "Si", "Si", "Si", "Si", "Si", "Si", "Si", "Si", "Si", "Si", "Si", "Si", "Si", "Si", "Si", "Si", "Si", "Si", "Si", "Si", "Si", "Si", "Si", "Si", "Si", "Si", "Si", "Si", "Si", "Si", "Si", "Si", "Si", "Si", "Si", "Si", "Si", "Si", "Si", "Si", "Si", "Si", "Si", "Si", "Si", "Si", "Si", "Si", "Si", "Si", "Si", "Si", "Si", "Si", "Si", "Si", "Si", "Si", "Si", "Si", "Si", "Si", "Si", "Si", "Si", "Si", "Si", "Si", "Si", "Si", "Si", "Si", "Si", "Si", "Si", "Si", "Si", "Si", "Si", "Si", "Si", "Si", "Si", "Si", "Si", "Si", "Si", "Si", "Si", "Si", "Si", "Si", "Si", "Si", "Si", "Si", "Si", "Si", "Si", "Si", "Si", "Si", "Si", "Si", "Si", "Si", "Si", "Si", "O", "O", "Si", "Si", "Si", "Si", "Si", "Si", "Si", "O", "O", "O", "O", "O", "O", "O", "O", "O", "Nb", "Nb", "Nb", "Nb", "Nb", "Nb", "Nb", "Nb", "Nb", "O", "O", "O", "O", "O", "O", "O", "O", "O", "Nb", "Nb", "Nb", "Nb", "Nb", "Nb", "Nb", "Nb", "Nb", "O", "O", "O", "O", "O", "O", "O", "O", "O", "Nb", "Nb", "Nb", "Nb", "Nb", "Nb", "Nb", "Nb", "Nb", "O", "O", "O", "O", "O", "O", "O", "O", "O", "Nb", "Nb", "Nb", "Nb", "Nb", "Nb", "Nb", "Nb", "Nb"], "cartesian_positions_angstrom": [[-2.994, -0.728, -17.086], [-6.816, -4.077, -17.081], [-4.832, 1.47, -17.036], [-5.853, -1.228, -16.99], [-1.887, 9.796, -16.98], [-2.877, 7.025, -16.958], [-3.862, 4.301, -16.91], [-1.011, 4.875, -16.889], [-6.796, 3.728, -16.884], [-4.211, -1.952, -15.91], [-0.429, 1.436, -15.872], [-7.125, 5.463, -15.855], [-3.131, 0.961, -15.868], [-6.256, 0.525, -15.815], [-4.269, 6.02, -15.754], [-2.219, 3.604, -15.711], [-8.956, -0.055, -15.648], [-7.933, 2.65, -15.134], [-4.525, 7.785, -14.629], [-1.643, 0.241, -14.598], [-3.5, 2.445, -14.568], [-1.944, 8.274, -14.576], [-0.62, 3.062, -14.541], [-5.693, 5.084, -14.556], [-5.994, 2.114, -14.529], [-7.301, -0.654, -14.412], [-4.765, -0.423, -14.43], [-5.76, -2.836, -14.251], [-3.396, 8.744, -13.891], [-6.933, -4.125, -13.78], [-2.56, 5.35, -13.697], [-5.983, -1.259, -13.629], [-4.746, 2.613, -13.497], [-7.9, 2.803, -13.11], [-4.794, 4.877, -13.178], [-7.726, 2.386, -11.526], [-1.824, -1.143, -11.513], [-7.597, -4.391, -11.471], [-1.946, 5.539, -11.438], [-3.946, 2.119, -11.352], [-5.816, -1.139, -11.322], [-5.681, 5.547, -11.167], [-7.731, 0.089, -10.72], [-1.933, 3.295, -10.727], [-3.804, -0.093, -10.675], [-7.697, -6.602, -10.622], [-5.743, -3.344, -10.527], [-3.766, 6.701, -10.518], [-5.788, 3.298, -10.466], [-7.702, 0.025, -8.321], [-1.92, 3.314, -8.324], [-3.823, -0.028, -8.288], [-0.01, 0.026, -8.256], [-5.758, -3.326, -8.191], [-3.808, 6.685, -8.187], [-5.783, 3.309, -8.155], [-7.711, -2.204, -7.493], [-5.76, 1.073, -7.47], [-1.93, 1.116, -7.469], [-3.827, 4.435, -7.47], [-1.894, 7.802, -7.452], [-3.827, -2.22, -7.444], [-7.705, 4.442, -7.439], [-7.693, -2.221, -5.104], [-1.923, 7.773, -5.104], [-5.77, 1.11, -5.104], [-7.693, 4.442, -5.104], [-1.923, 1.11, -5.104], [-3.846, 4.442, -5.104], [-3.846, -2.221, -5.104], [-5.77, -1.11, -4.318], [-7.693, 2.221, -4.318], [-3.846, 2.221, -4.318], [-5.77, 5.552, -4.318], [-7.693, -4.442, -4.318], [-1.923, 5.552, -4.318], [-1.923, -1.11, -4.318], [-5.77, -1.11, -1.963], [-7.693, 2.221, -1.963], [-3.846, 2.221, -1.963], [-5.77, 5.552, -1.963], [-7.693, -4.442, -1.963], [-1.923, 5.552, -1.963], [-1.923, -1.11, -1.963], [-3.846, 0.0, -1.178], [-5.77, 3.331, -1.178], [-1.923, 3.331, -1.178], [-3.846, 6.662, -1.178], [-5.77, -3.331, -1.178], [-7.693, 0.0, -1.178], [-1.923, 9.993, -1.178], [-3.846, 0.0, 1.178], [-5.77, 3.331, 1.178], [-1.923, 3.331, 1.178], [-3.846, 6.662, 1.178], [-5.77, -3.331, 1.178], [-7.693, 0.0, 1.178], [-1.923, 9.993, 1.178], [-1.923, 1.11, 1.963], [-3.846, 4.442, 1.963], [-7.693, -2.221, 1.963], [-1.923, 7.773, 1.963], [-3.846, -2.221, 1.963], [-5.77, 1.11, 1.963], [-7.693, 4.442, 1.963], [-1.923, 1.11, 4.318], [-3.846, 4.442, 4.318], [-7.693, -2.221, 4.318], [-1.923, 7.773, 4.318], [-3.846, -2.221, 4.318], [-5.77, 1.11, 4.318], [-7.693, 4.442, 4.318], [-7.693, -4.442, 5.104], [-1.923, 5.552, 5.104], [-5.77, -1.11, 5.104], [-7.693, 2.221, 5.104], [-1.923, -1.11, 5.104], [-3.846, 2.221, 5.104], [-5.77, 5.552, 5.104], [-5.757, -1.09, 7.445], [-7.724, 2.206, 7.454], [-1.947, -1.08, 7.456], [-7.696, -4.438, 7.454], [-5.798, 5.536, 7.469], [-3.839, 2.22, 7.47], [-1.898, 5.522, 7.48], [-3.845, 6.667, 8.129], [-5.796, 3.284, 8.229], [-5.795, -3.293, 8.237], [-0.02, 0.014, 8.257], [-7.661, -0.004, 8.257], [-3.868, 0.022, 8.301], [-1.906, 3.291, 8.318], [-3.862, 6.671, 10.434], [-5.833, 3.234, 10.578], [-5.854, -3.255, 10.594], [-0.058, 0.052, 10.625], [-7.635, 0.002, 10.623], [-3.889, 0.012, 10.693], [-1.901, 3.231, 10.719], [-3.889, 4.398, 11.119], [-1.909, 7.8, 11.204], [-7.698, 4.51, 11.249], [-3.866, -2.254, 11.311], [-7.768, -2.164, 11.566], [-1.975, 0.984, 11.651], [-5.765, 1.098, 11.7], [-3.952, 4.453, 12.78], [-7.541, 4.748, 12.884], [-1.568, 7.117, 13.367], [-2.871, -2.276, 13.428], [-3.431, 5.752, 13.593], [-2.181, -0.045, 13.866], [-8.038, -1.396, 13.852], [-5.583, 1.154, 14.261], [-5.946, -4.957, 14.401], [-2.048, 7.863, 14.8], [-6.218, -3.418, 14.893], [-3.541, -2.735, 14.906], [-4.466, 2.194, 14.958], [-7.049, -6.011, 14.976], [-6.966, 1.714, 15.017], [-5.313, -0.323, 15.002], [-1.51, 2.785, 14.97], [-3.446, 5.155, 15.122], [-2.694, 1.75, 16.053], [-6.465, -1.714, 16.109], [-2.506, 9.426, 16.097], [-1.784, 4.342, 16.11], [-3.721, -1.1, 16.148], [-8.374, 0.637, 16.22], [-4.532, 3.849, 16.246], [-4.616, -3.787, 16.278], [-7.48, 3.281, 16.302], [-2.016, -1.648, 17.277], [-1.088, 1.087, 17.316], [-7.797, -2.759, 17.336], [-1.99, 6.108, 17.356], [-4.922, 5.553, 17.421], [-3.935, 0.555, 17.394], [-6.836, -0.052, 17.416], [-5.862, 2.787, 17.487], [-5.83, -5.009, 17.499], [-7.16, -6.2, 18.555], [-5.205, -0.639, 18.533], [-3.263, 4.909, 18.53], [-6.135, -3.251, 18.562], [-4.16, 2.268, 18.538], [-2.288, 7.828, 18.492], [-1.449, 2.784, 18.491], [-7.244, 1.67, 18.599], [-3.366, -2.711, 18.551], [-2.631, 1.662, 19.854], [-8.469, 0.556, 19.865], [-4.59, -3.85, 19.871], [-0.76, -0.57, 19.842], [-6.518, -1.644, 19.866], [-4.572, 3.879, 19.863], [-3.614, -1.101, 19.859], [-1.69, 4.429, 19.838], [-7.499, 3.321, 19.894], [-2.018, -1.58, 21.17], [-7.818, -2.685, 21.153], [-5.885, 2.866, 21.185], [-1.112, 1.042, 21.167], [-6.905, -0.04, 21.174], [-4.978, 5.492, 21.16], [-3.853, 0.522, 21.16], [-1.943, 6.072, 21.167], [-5.775, -5.02, 21.19], [-5.219, -0.562, 22.343], [-3.325, 5.012, 22.355], [-7.148, -6.089, 22.374], [-3.304, -2.802, 22.345], [-1.402, 2.784, 22.33], [-7.173, 1.681, 22.361], [-6.178, -3.322, 22.348], [-4.252, 2.226, 22.342], [-2.349, 7.761, 22.348], [-4.583, -3.892, 23.635], [-2.641, 1.623, 23.558], [-8.46, 0.541, 23.606], [-3.585, -1.144, 23.569], [-1.728, 4.46, 23.595], [-7.439, 3.399, 23.587], [-6.539, -1.661, 23.559], [-4.596, 3.89, 23.607], [-0.739, -0.549, 23.626]]}, "structure_relaxed_in_r2scan": {"lattice_angstrom": [[-1.923, 9.993, 0.0], [-7.693, -6.662, 0.0], [-0.871, 1.245, 41.706]], "species": ["O", "O", "O", "O", "O", "O", "O", "O", "O", "Nb", "Nb", "Nb", "Nb", "Nb", "Nb", "Nb", "Nb", "Nb", "O", "O", "O", "O", "O", "O", "O", "O", "O", "O", "Si", "Si", "Si", "Si", "Si", "O", "Si", "Si", "Si", "Si", "Si", "Si", "Si", "Si", "Si", "Si", "Si", "Si", "Si", "Si", "Si", "Si", "Si", "Si", "Si", "Si", "Si", "Si", "Si", "Si", "Si", "Si", "Si", "Si", "Si", "Si", "Si", "Si", "Si", "Si", "Si", "Si", "Si", "Si", "Si", "Si", "Si", "Si", "Si", "Si", "Si", "Si", "Si", "Si", "Si", "Si", "Si", "Si", "Si", "Si", "Si", "Si", "Si", "Si", "Si", "Si", "Si", "Si", "Si", "Si", "Si", "Si", "Si", "Si", "Si", "Si", "Si", "Si", "Si", "Si", "Si", "Si", "Si", "Si", "Si", "Si", "Si", "Si", "Si", "Si", "Si", "Si", "Si", "Si", "Si", "Si", "Si", "Si", "Si", "Si", "Si", "Si", "Si", "Si", "Si", "Si", "Si", "Si", "Si", "Si", "Si", "Si", "Si", "Si", "Si", "Si", "Si", "Si", "Si", "O", "O", "Si", "Si", "Si", "Si", "Si", "Si", "Si", "O", "O", "O", "O", "O", "O", "O", "O", "O", "Nb", "Nb", "Nb", "Nb", "Nb", "Nb", "Nb", "Nb", "Nb", "O", "O", "O", "O", "O", "O", "O", "O", "O", "Nb", "Nb", "Nb", "Nb", "Nb", "Nb", "Nb", "Nb", "Nb", "O", "O", "O", "O", "O", "O", "O", "O", "O", "Nb", "Nb", "Nb", "Nb", "Nb", "Nb", "Nb", "Nb", "Nb", "O", "O", "O", "O", "O", "O", "O", "O", "O", "Nb", "Nb", "Nb", "Nb", "Nb", "Nb", "Nb", "Nb", "Nb"], "cartesian_positions_angstrom": [[-2.999, -0.729, -17.058], [-6.862, -4.04, -17.018], [-4.864, 1.498, -16.998], [-5.896, -1.234, -16.949], [-1.918, 9.8, -16.968], [-2.922, 7.075, -16.957], [-3.914, 4.28, -16.909], [-1.067, 4.876, -16.909], [-6.856, 3.727, -16.863], [-4.23, -1.935, -15.905], [-0.463, 1.427, -15.868], [-7.169, 5.487, -15.847], [-3.182, 0.96, -15.85], [-6.29, 0.518, -15.804], [-4.271, 6.021, -15.77], [-2.258, 3.648, -15.681], [-9.013, -0.069, -15.62], [-7.955, 2.599, -15.24], [-4.575, 7.786, -14.61], [-1.708, 0.265, -14.566], [-3.524, 2.458, -14.57], [-2.005, 8.281, -14.594], [-0.63, 3.06, -14.557], [-5.703, 5.166, -14.539], [-6.005, 2.094, -14.509], [-7.308, -0.636, -14.367], [-4.777, -0.401, -14.428], [-5.801, -2.809, -14.229], [-3.432, 8.754, -13.904], [-6.954, -4.148, -13.77], [-2.611, 5.33, -13.693], [-5.977, -1.227, -13.609], [-4.776, 2.605, -13.493], [-7.94, 2.704, -13.142], [-4.859, 4.863, -13.154], [-7.743, 2.369, -11.565], [-1.827, -1.142, -11.515], [-7.627, -4.391, -11.451], [-1.962, 5.539, -11.445], [-3.95, 2.121, -11.35], [-5.813, -1.116, -11.303], [-5.701, 5.566, -11.14], [-7.746, 0.094, -10.722], [-1.95, 3.308, -10.717], [-3.795, -0.089, -10.664], [-7.69, -6.614, -10.622], [-5.768, -3.33, -10.529], [-3.767, 6.705, -10.509], [-5.807, 3.299, -10.483], [-7.711, 0.026, -8.323], [-1.926, 3.31, -8.318], [-3.827, -0.03, -8.281], [-0.016, 0.026, -8.257], [-5.768, -3.322, -8.193], [-3.814, 6.687, -8.184], [-5.79, 3.303, -8.165], [-7.719, -2.202, -7.49], [-5.768, 1.069, -7.469], [-1.934, 1.115, -7.466], [-3.832, 4.433, -7.472], [-1.898, 7.8, -7.451], [-3.833, -2.22, -7.441], [-7.707, 4.442, -7.443], [-7.693, -2.221, -5.104], [-1.923, 7.773, -5.104], [-5.77, 1.11, -5.104], [-7.693, 4.442, -5.104], [-1.923, 1.11, -5.104], [-3.846, 4.442, -5.104], [-3.846, -2.221, -5.104], [-5.77, -1.11, -4.318], [-7.693, 2.221, -4.318], [-3.846, 2.221, -4.318], [-5.77, 5.552, -4.318], [-7.693, -4.442, -4.318], [-1.923, 5.552, -4.318], [-1.923, -1.11, -4.318], [-5.77, -1.11, -1.963], [-7.693, 2.221, -1.963], [-3.846, 2.221, -1.963], [-5.77, 5.552, -1.963], [-7.693, -4.442, -1.963], [-1.923, 5.552, -1.963], [-1.923, -1.11, -1.963], [-3.846, 0.0, -1.178], [-5.77, 3.331, -1.178], [-1.923, 3.331, -1.178], [-3.846, 6.662, -1.178], [-5.77, -3.331, -1.178], [-7.693, 0.0, -1.178], [-1.923, 9.993, -1.178], [-3.846, 0.0, 1.178], [-5.77, 3.331, 1.178], [-1.923, 3.331, 1.178], [-3.846, 6.662, 1.178], [-5.77, -3.331, 1.178], [-7.693, 0.0, 1.178], [-1.923, 9.993, 1.178], [-1.923, 1.11, 1.963], [-3.846, 4.442, 1.963], [-7.693, -2.221, 1.963], [-1.923, 7.773, 1.963], [-3.846, -2.221, 1.963], [-5.77, 1.11, 1.963], [-7.693, 4.442, 1.963], [-1.923, 1.11, 4.318], [-3.846, 4.442, 4.318], [-7.693, -2.221, 4.318], [-1.923, 7.773, 4.318], [-3.846, -2.221, 4.318], [-5.77, 1.11, 4.318], [-7.693, 4.442, 4.318], [-7.693, -4.442, 5.104], [-1.923, 5.552, 5.104], [-5.77, -1.11, 5.104], [-7.693, 2.221, 5.104], [-1.923, -1.11, 5.104], [-3.846, 2.221, 5.104], [-5.77, 5.552, 5.104], [-5.749, -1.085, 7.438], [-7.716, 2.2, 7.452], [-1.938, -1.087, 7.458], [-7.695, -4.438, 7.453], [-5.789, 5.536, 7.473], [-3.83, 2.227, 7.468], [-1.885, 5.517, 7.487], [-3.83, 6.66, 8.142], [-5.792, 3.28, 8.223], [-5.79, -3.29, 8.217], [-0.007, 0.009, 8.244], [-7.646, -0.006, 8.268], [-3.858, 0.029, 8.288], [-1.9, 3.29, 8.337], [-3.846, 6.674, 10.453], [-5.826, 3.239, 10.578], [-5.856, -3.249, 10.568], [-0.034, 0.042, 10.606], [-7.618, -0.014, 10.64], [-3.867, 0.027, 10.669], [-1.896, 3.24, 10.751], [-3.897, 4.395, 11.154], [-1.88, 7.795, 11.224], [-7.698, 4.515, 11.22], [-3.873, -2.236, 11.275], [-7.739, -2.174, 11.6], [-1.943, 0.97, 11.638], [-5.737, 1.096, 11.695], [-4.045, 4.454, 12.812], [-7.648, 4.761, 12.849], [-1.596, 6.998, 13.373], [-2.899, -2.269, 13.381], [-3.499, 5.777, 13.584], [-2.111, -0.063, 13.872], [-7.899, -1.411, 13.923], [-5.511, 1.163, 14.244], [-5.893, -4.985, 14.397], [-1.98, 7.833, 14.802], [-6.18, -3.465, 14.938], [-3.611, -2.661, 14.853], [-4.392, 2.201, 14.916], [-7.003, -6.025, 15.0], [-6.91, 1.701, 14.972], [-5.203, -0.295, 14.998], [-1.418, 2.759, 14.923], [-3.36, 5.176, 15.122], [-2.603, 1.711, 15.987], [-6.446, -1.676, 15.992], [-2.545, 9.44, 16.014], [-1.653, 4.356, 16.038], [-3.57, -1.046, 16.1], [-8.278, 0.582, 16.16], [-4.476, 3.853, 16.219], [-4.538, -3.808, 16.252], [-7.388, 3.284, 16.26], [-1.922, -1.663, 17.284], [-0.993, 1.093, 17.31], [-7.711, -2.751, 17.326], [-1.909, 6.104, 17.344], [-4.841, 5.533, 17.404], [-3.858, 0.571, 17.378], [-6.717, -0.048, 17.386], [-5.778, 2.78, 17.454], [-5.784, -5.004, 17.428], [-7.087, -6.097, 18.591], [-5.112, -0.566, 18.579], [-3.21, 4.998, 18.573], [-6.123, -3.33, 18.589], [-4.144, 2.224, 18.576], [-2.229, 7.771, 18.516], [-1.311, 2.775, 18.515], [-7.083, 1.634, 18.604], [-3.21, -2.754, 18.553], [-2.549, 1.669, 19.806], [-8.358, 0.55, 19.826], [-4.492, -3.86, 19.82], [-0.658, -0.576, 19.798], [-6.425, -1.661, 19.809], [-4.489, 3.878, 19.829], [-3.506, -1.128, 19.814], [-1.607, 4.43, 19.796], [-7.389, 3.317, 19.83], [-1.914, -1.656, 21.078], [-7.706, -2.782, 21.04], [-5.778, 2.782, 21.08], [-0.952, 1.09, 21.043], [-6.737, 0.005, 21.056], [-4.812, 5.54, 21.04], [-3.851, 0.538, 21.012], [-1.928, 6.099, 21.043], [-5.767, -4.998, 21.047], [-5.116, -0.573, 22.26], [-3.217, 4.997, 22.283], [-7.042, -6.095, 22.298], [-3.209, -2.814, 22.282], [-1.308, 2.776, 22.252], [-7.069, 1.674, 22.292], [-6.087, -3.339, 22.288], [-4.156, 2.201, 22.269], [-2.235, 7.756, 22.279], [-4.497, -3.863, 23.592], [-2.542, 1.651, 23.499], [-8.356, 0.577, 23.554], [-3.506, -1.172, 23.5], [-1.648, 4.434, 23.535], [-7.381, 3.35, 23.566], [-6.416, -1.656, 23.494], [-4.474, 3.866, 23.529], [-0.599, -0.568, 23.553]]}}], "notes_on_the_results": {"notes": ["in 1 of its 2 cells the two crystals have mixed, so the interface isn't abrupt: the barrier there is that of the mixed layer found, and not of the contact's own crystal and face, and the interface energy includes the heat of that reaction, as far as this thin cell and short search let it go", "the search could add or remove atoms at the chemical potentials given, as if from a reservoir, and the interface energy includes what that gained; had the two crystals been their only source, with pure elements left over, the same cells would give 1.83 J/m², or less if those elements reacted in turn"]}, "run_times": ["structure search with the learned potential PET-MAD, 2 runs (210 to 228 atoms): 761 to 816 s each on 16 vCPUs (Intel Xeon).", "r²SCAN relaxation in our DFT code, 2 runs (210 to 228 atoms): 591 to 1,002 s each on 16 vCPUs (AMD EPYC).", "r²SCAN single point in our DFT code (210 atoms): 1,563 s on 16 vCPUs (AMD EPYC).", "r²SCAN single point in our DFT code (228 atoms): 408 s on 16 vCPUs (AMD EPYC)."]}